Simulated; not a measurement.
{"formula": "Ca2Au4Ga3Al", "space_group": "P-4m2", "property": "electric field gradients and quadrupole couplings", "method": {"name": "r²SCAN", "program": "dft", "known_error": "These runs use's own PAW data, which differ from the ground state's."}, "notes": ["The gradients are for atoms at rest. Vzz is the tensor's principal value of largest size. A coupling is the size of eQVzz/h, for the isotope's tabulated quadrupole moment Q (Stone, IAEA, INDC(NDS)-0833, 2021). A site's number counts its element's sites in the structure's order.", "Spin–orbit coupling is left out, which can move the gradients at and beside Au. In our tests it moved some heavy elements' by next to nothing, and Bi's in Bi₂Se₃ by over half."], "caution": "Some of these results are doubtful; see the notes after them.", "structure": {"cell": {"a": 4.349, "c": 10.681}, "sites": [["Ca", "2g", 0, 0.5, 0.2473], ["Au", "1a", 0, 0, 0], ["Au", "1b", 0.5, 0.5, 0], ["Au", "2g", 0, 0.5, 0.6325], ["Ga", "1c", 0.5, 0.5, 0.5], ["Ga", "2g", 0, 0.5, 0.8681], ["Al", "1d", 0, 0, 0.5]], "relaxed_in": "r²SCAN", "starting_structure": "a calculated one from the Alexandria database"}, "values": {"sites": {"Ca": {"Vzz_1e21_V_per_m2": 0.81, "asymmetry": 0.32, "isotope": "43Ca", "quadrupole_coupling_size_MHz": 0.795, "highest_NQR_line_MHz": 0.169}, "Au1": {"Vzz_1e21_V_per_m2": 3.75, "asymmetry": 0.0, "Vzz_axis": "along c", "isotope": "197Au", "quadrupole_coupling_size_MHz": 49.6, "highest_NQR_line_MHz": 24.8}, "Au2": {"Vzz_1e21_V_per_m2": 3.34, "asymmetry": 0.0, "Vzz_axis": "along c", "isotope": "197Au", "quadrupole_coupling_size_MHz": 44.2, "highest_NQR_line_MHz": 22.1}, "Au3": {"Vzz_1e21_V_per_m2": 0.65, "asymmetry": 0.02, "Vzz_axis": "at right angles to c", "isotope": "197Au", "quadrupole_coupling_size_MHz": 8.55, "highest_NQR_line_MHz": 4.27}, "Ga1": {"Vzz_1e21_V_per_m2": -1.57, "asymmetry": 0.0, "isotope": "69Ga", "quadrupole_coupling_size_MHz": 6.48, "highest_NQR_line_MHz": 3.24}, "Ga2": {"Vzz_1e21_V_per_m2": -1.36, "asymmetry": 0.08, "isotope": "69Ga", "quadrupole_coupling_size_MHz": 5.63, "highest_NQR_line_MHz": 2.82}, "Al": {"Vzz_1e21_V_per_m2": -1.06, "asymmetry": 0.0, "isotope": "27Al", "quadrupole_coupling_size_MHz": 3.75, "highest_NQR_line_MHz": 1.12}}}, "ground_state": {"method": "r²SCAN", "program": "dft", "energy_above_hull_meV_per_atom": 2, "magnetic_order": "none"}, "notes_on_the_results": {"notes": ["At Au3, a coarser mesh of k-points changes the gradient by 13%.", "By Löwdin's projections in the DFT code, Au1's d orbitals hold 9.61 electrons, and dxy + dx²−y² − (dxz + dyz)/2 − dz² is +0.01, with z along the axis of Vzz; Au2's d orbitals hold 9.61 electrons, and dxy + dx²−y² − (dxz + dyz)/2 − dz² is +0.01, with z along the axis of Vzz; Au3's d orbitals hold 9.56 electrons, and dxy + dx²−y² − (dxz + dyz)/2 − dz² is +0.01, with z along the axis of Vzz. These counts move charge from anions to cations, so they compare only between sites with like neighbours, and to about 0.03 electron. A positive imbalance makes Vzz more positive, but uneven p orbitals, which aren't counted, often outweigh it.", "The gradient at Au1, Au2 and Au3 is less sure than the known error says. Those of linear gold(I) were 11 to 38% too small, and those of square-planar gold(III) up to 1.9 mm/s off, most of all where the measured one is near zero.", "At Ca, Ga1, Ga2 and Al, a coarser mesh of k-points may change the gradient by up to a quarter, or by 0.04 × 10²¹ V/m² where it is small."]}, "run_times": {"this_property": ["r²SCAN single point with electric field gradients (10 atoms, 1,960 k-points): 3.0 min on 4 vCPUs (Intel Xeon).", "r²SCAN single point with electric field gradients on a coarser k-mesh as a check (10 atoms, 968 k-points): 40 s on 4 vCPUs (Intel Xeon).", "r²SCAN single point (10 atoms, 432 k-points): 35 s on 4 vCPUs (AMD EPYC).", "Together these used 17 vCPU-minutes."]}}